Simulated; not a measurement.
{"formula": "CuAuAl2Te4", "space_group": "I-4", "property": "Raman spectrum", "method": {"name": "harmonic modes at Γ, from force constants by displacements in r²SCAN+rVV10, and Born charges and Raman tensors by perturbation theory in r²SCAN, with Placzek's formula for a powder's areas at 532 nm and 300 K, off resonance", "program": "The DFT code, with our own scripts for the modes, their symmetries and their areas", "known_error": "In our tests on 40 insulators, half of 110 measured Raman lines were met within 1.4%, and nine in ten within 7%; the line of largest area was the one that is measured strongest in 8 of 10 crystals (whose spectra we took from memory), and no efficiency was set against a measured one."}, "notes": ["Strongest means of largest area. Widths aren't calculated, and a narrow line may stand taller.", "Only a few kinds of bond are examined in naming a mode's motion, so it may also stretch others.", "Polar modes are given at their transverse frequencies, with only the Raman area that is scattered within about 15 cm⁻¹ of those. Their longitudinal and oblique waves scatter at other frequencies, and are left out of the lines, the total and the shares.", "Copper's filled 3d levels lie too high in r²SCAN, which often makes the gap far too narrow, so the electrons' response may be several times too large.", "Stability away from Γ wasn't calculated.", "The values leave out spin–orbit coupling.", "The remaining notes are on the crystal's structure and ground state.", "r²SCAN+rVV10 puts Cu's and Ag's filled d levels too high, so such a compound's gap is typically 0.6 to 1.1 eV too narrow, and can close.", "With spin–orbit coupling a gap in r²SCAN+rVV10 is usually too narrow, so it needn't be nearer the real one than the gap without."], "caution": "Some of these results are doubtful; see the notes after them.", "structure": {"cell": {"a": 6.12, "c": 12.072}, "sites": [["Cu", "2a", 0, 0, 0], ["Au", "2c", 0, 0.5, 0.25], ["Al", "2b", 0, 0, 0.5], ["Al", "2d", 0, 0.5, 0.75], ["Te", "8g", 0.2388, 0.2521, 0.88]], "relaxed_in": "r²SCAN+rVV10", "starting_structure": "a calculated one from the Open Quantum Materials Database"}, "values": {"lines_allowed_by_symmetry": 15, "strongest_line_cm-1": 136, "strongest_line_percent_of_area": 48, "strongest_line_efficiency_1e-9_per_cm_per_sr": 3600, "total_efficiency_1e-9_per_cm_per_sr": 7500, "lines": [{"frequency_cm-1": 34, "symmetry": "E", "area_percent_of_strongest": null, "kinetic_energy_and_motion": "Au 48%, Te 38%"}, {"frequency_cm-1": 48, "symmetry": "B", "area_percent_of_strongest": null, "kinetic_energy_and_motion": "Au 57%, Te 35%"}, {"frequency_cm-1": 77, "symmetry": "B", "area_percent_of_strongest": 8, "kinetic_energy_and_motion": "Te 55%, Cu 35%"}, {"frequency_cm-1": 79, "symmetry": "E", "area_percent_of_strongest": 9, "kinetic_energy_and_motion": "Te 71%"}, {"frequency_cm-1": 120, "symmetry": "E", "area_percent_of_strongest": 19, "kinetic_energy_and_motion": "Te 61%, Au 24%"}, {"frequency_cm-1": 136, "symmetry": "A", "area_percent_of_strongest": 100, "kinetic_energy_and_motion": "Te 100%"}, {"frequency_cm-1": 136, "symmetry": "B", "area_percent_of_strongest": 6, "kinetic_energy_and_motion": "Te 78%, Au 17%"}, {"frequency_cm-1": 141, "symmetry": "A", "area_percent_of_strongest": 26, "kinetic_energy_and_motion": "Te 100%"}, {"frequency_cm-1": 150, "symmetry": "A", "area_percent_of_strongest": 3, "kinetic_energy_and_motion": "Te 100%"}, {"frequency_cm-1": 162, "symmetry": "E", "area_percent_of_strongest": 22, "kinetic_energy_and_motion": "Cu 55%, Te 43%; stretches Cu–Te"}, {"frequency_cm-1": 163, "symmetry": "B", "area_percent_of_strongest": 11, "kinetic_energy_and_motion": "Cu 55%, Te 44%; stretches Cu–Te"}, {"frequency_cm-1": 286, "symmetry": "B", "area_percent_of_strongest": "<1", "kinetic_energy_and_motion": "Al 82%, Te 18%; stretches Al–Te"}, {"frequency_cm-1": 293, "symmetry": "E", "area_percent_of_strongest": "<1", "kinetic_energy_and_motion": "Al 84%, Te 16%; stretches Al–Te"}, {"frequency_cm-1": 313, "symmetry": "E", "area_percent_of_strongest": 2, "kinetic_energy_and_motion": "Al 91%; stretches Al–Te"}, {"frequency_cm-1": 325, "symmetry": "B", "area_percent_of_strongest": "<1", "kinetic_energy_and_motion": "Al 91%; stretches Al–Te"}], "optical_modes_by_where_symmetry_allows_them": {"Raman": "3A", "Raman and infrared": "6B + 6E"}, "mean_electronic_permittivity": 9.37}, "ground_state": {"method": "r²SCAN+rVV10", "program": "dft", "energy_above_hull_meV_per_atom": 24, "magnetic_order": "none"}, "notes_on_the_results": {"notes": ["Its lines under 50 cm⁻¹ aren't counted among the strongest, in the shares or in the efficiencies. They lie close to the laser's own line, and their areas go nearly as the inverse square of an unsure frequency. As calculated, and in percent of the strongest line above 50 cm⁻¹, those areas are 37 at 34 and 27 at 48 cm⁻¹.", "In the vibration at 136 cm⁻¹, with the largest move of an atom taken as 0.1 Å, the first-order changes of length include +0.09 Å for Cu–Te (2.57 Å long) and −0.07 to −0.02 Å for Al–Te (2.63 to 2.64 Å long).", "With a least direct gap of only 1.29 eV in r²SCAN+rVV10, the Raman strengths are rough, and in our test a gap of 1.2 eV gave ZnO the wrong strongest line. They grow fast as a gap narrows, so any error in the gap shows in them, and a laser of 2.33 eV that is near the real gap, or above it, gives other strengths, by resonance."]}, "run_times": {"this_property": ["r²SCAN+rVV10 finite-difference Γ-point phonons with their ground state (8 atoms, 5×5×5 k-mesh): 55 s on 16 vCPUs (AMD EPYC).", "r²SCAN DFPT permittivity and Born charges with their ground state (8 atoms, 5×5×5 k-mesh, 7×7×7 k-mesh for the density and further k-points of its own for the field's response): 60 s on 16 vCPUs (AMD EPYC).", "r²SCAN DFPT Raman tensors and χ⁽²⁾ with their ground state (8 atoms, 4×4×4 k-mesh, 8×8×8 k-mesh for the density and further k-points of its own for the field's response): 10 min on 16 vCPUs (Intel Xeon).", "Together these used 3.3 vCPU-hours."]}}